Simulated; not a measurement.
{"formula": "Rb2GaPu3O12", "space_group": "C2/m", "property": "refractive index and optical absorption", "method": {"name": "r²SCAN by independent particles, moved to HSE06's gap, without excitons, local fields, phonons or spin–orbit coupling", "program": "dft", "known_error": "We have no test on magnets, and in our tests on 54 other crystals with direct gaps over 1.2 eV, it missed the refractive index measured below the gap by 3% on average."}, "notes": ["Spin–orbit coupling, which is left out, splits a partly filled f shell, and may change the gap and this spectrum markedly.", "The onsets share the error of HSE06's gap. We have no test on such magnets, and in our tests on four magnetic dioxides of actinides HSE06 missed the measured gap by 0.3 eV on average.", "The remaining notes are on the crystal's structure and ground state.", "A partly filled 5f shell has several states in r²SCAN, and a calculation can end in one that is up to 0.1 eV per atom above the lowest, with another gap and another ranking of the magnetic orders. An order of the 5f electrons can distort a crystal far more here than it really does: in our tests it strained a cubic one by 3.5%.", "r²SCAN puts the filled 5f levels of plutonium too high and the empty ones too low, so the real gap may be much wider than r²SCAN's, as it was by 1.5 to 2 eV in our tests of three dioxides.", "With spin–orbit coupling a gap in r²SCAN is usually too narrow, so it needn't be nearer the real one than the gap without.", "r²SCAN can choose the wrong magnetic order, or give one to a crystal that really has none."], "caution": "Some of these results are doubtful; see the notes after them.", "structure": {"cell": {"a": 12.326, "b": 7.794, "c": 7.363, "beta": 120.61}, "sites": [["Rb", "4i", 0.3594, 0, 0.6081], ["Ga", "2a", 0, 0, 0], ["Pu", "2c", 0, 0, 0.5], ["Pu", "4e", 0.25, 0.25, 0], ["O", "4i", 0.0563, 0, 0.2953], ["O", "4i", 0.3237, 0, 0.0705], ["O", "8j", 0.1256, 0.1838, 0.062], ["O", "8j", 0.1278, 0.1832, 0.6651]], "relaxed_in": "r²SCAN", "starting_structure": "a calculated one from the Alexandria database"}, "values": {"refractive_index_at_long_wavelengths": 2.17, "electronic_permittivity": 4.7, "refractive_index_at_589_nm": 2.38, "refractive_index_at_589_nm_by_polarisation": {"at 17° from c": 2.22, "at 48° from a": 2.29, "along b": 2.6}, "birefringence_at_long_wavelengths": 0.171, "birefringence_at_589_nm": 0.385, "abbe_number": null, "onset_of_direct_absorption_at_1_per_μm_eV": 2.47, "onset_above_band_gap_eV": 0.0, "onset_of_direct_absorption_at_10_per_μm_eV": 2.53, "direct_absorption_at_589_nm_per_μm": 0, "efficiency_of_an_ideal_solar_cell_0.5_μm_thick_by_direct_absorption_percent": 13.0}, "ground_state": {"method": "r²SCAN", "program": "dft", "energy_above_hull_meV_per_atom": 91, "magnetic_order": "ferrimagnetic"}, "notes_on_the_results": {"notes": ["Every transition is moved up by 1.46 eV, which makes the least direct gap 2.47 eV, as in HSE06. That is also its band gap.", "The transition across r²SCAN's least direct gap, at Γ, is forbidden or nearly so: its Kane energy 2|p|²/m is under 0.01 eV. The first transition at that point whose mean Kane energy is 1 eV or more lies 2.77 eV higher. But absorption is strong just above that gap, so the transition across the least direct gap doesn't describe the edge.", "Some polarisation reaches 1 per μm at 2.47 eV, and at 3.12 eV all of them do, a spread of 0.65 eV. The first polarisation lies along b and the last at 21° from a, 90° apart.", "Up to 9 eV, the mean ε₂, smoothed by 0.1 eV, has peaks of 2.8 at 2.6 eV, 3.8 at 4.0 eV and 5.1 at 7.0 eV.", "The mean index rises by 0.6468 from 656 to 486 nm, for an Abbe number of 2.1, which doesn't count, since the crystal absorbs at or near those wavelengths.", "Sunlight (AM1.5G) offers 6.6 mA/cm² above the band gap of 2.47 eV, of which a film 500 nm thick on a mirror, with no reflection at its front, absorbs 6.5. With only the radiative loss of a perfect absorber with that gap, a film's efficiency would be 13.0%. That is as uncertain as the absorption near the edge.", "The shift exceeds the gap that it corrects, so the strength of the absorption near the edge is uncertain. Where that absorption is strong, the index is uncertain too, even at long wavelengths. In a magnet one shift for all transitions is crude, and those within an ion's own shell, which colour many such crystals, are missing. With Pu, spin–orbit coupling could lower the edge by anything from almost nothing to about 1.2 eV, and no value from this spectrum is corrected for that. If p, d or f levels of Pu form a band edge, spin–orbit coupling mixes them, which can brighten a weak or forbidden transition, though not one that parity forbids, and can shrink the spread between polarisations. r²SCAN misplaces the f levels of Pu, so the transitions from or to them are unreliable.", "The remaining notes are on the crystal's structure and ground state.", "The crystal's relaxation began in space group R-3m with 18 atoms in the primitive cell, and didn't keep that symmetry.", "The ground state's moments on plutonium are the spins alone, without the orbital moments that spin–orbit coupling brings. The real moments on plutonium, and their order, may be quite different, or they may vanish.", "Against the structure on which the magnetic orders were first compared, the lowest one's relaxation strains the crystal by up to 1.0% and shifts atoms by up to 0.15 Å."]}, "run_times": {"this_property": ["HSE06 single point with band energies, 2 runs (18 atoms, 3×3×3 k-mesh, bands at 7 k-points, spin-polarised): 7.8 to 8.8 min each on 16 vCPUs (Intel Xeon).", "PBEsol+U single point, 2 runs (18 atoms, 2×2×2 k-mesh, spin-polarised): 28 to 35 s each on 4 vCPUs (Intel Xeon).", "PBEsol+U search for the lowest filling of the orbitals (18 atoms, 2×2×2 k-mesh, spin-polarised, light settings): 1.8 min on 4 vCPUs (Intel Xeon).", "r²SCAN single point with independent-particle optics, 2 runs (18 atoms, 5×5×5 k-mesh, spin-polarised): 96 s (1 k-point for the optics, 61 empty bands) and 4.7 min (98 empty bands, k·p interpolation between the k-points) on 16 vCPUs.", "Together these used 6.3 vCPU-hours."]}}